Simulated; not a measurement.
{"formula": "PtSe2", "space_group": "R-3m", "property": "one free layer's structure and bands, and the energy to peel it off the crystal", "method": {"name": "r²SCAN+rVV10, with HSE06 for the gap that is marked so", "program": "dft", "known_error": "In our tests its exfoliation energies lay within the wide scatter of measurements for three crystals and 35% under the one measurement for a fourth, the gaps of 11 monolayers were on average a fifth narrower than tunnelling spectra give on a substrate (which itself narrows them), and the ionisation energies of three dichalcogenides were within 0.15 eV of the usual values on a substrate, so that with the narrow gaps their affinities came out 0.4 to 0.6 eV too large, while wide-gap BN's ionisation energy was 1.5 eV too small. Those tests were all without HSE06."}, "notes": ["Here k is in the reciprocal vectors of the layer's cell.", "The layer's other figures leave out spin–orbit coupling.", "The shortest contact between the crystal's layers is Se–Se.", "The layer was relaxed with about 14 Å of vacuum between its images, keeping its symmetry, and wasn't tested for distortions or unstable vibrations. Its cell is converged to about 0.3% by its stress, with any steps made between relaxations in fixed cells.", "The space group and the ground state are the bulk crystal's, as are the sizes of the errors in the later notes, though their warnings about the method hold for the layer too."], "caution": "Some of these results are doubtful; see the notes after them.", "structure": {"free_layer": {"layer_group_in_its_standard_setting": "p-3m1", "cell": {"a": 3.684, "b": 3.684, "gamma": 120.0}, "columns": ["element", "x", "y", "height_Å"], "atoms": [["Pt", 0.0, 0.0, 0.0], ["Se", 0.3333, 0.6667, -1.325], ["Se", 0.6667, 0.3333, 1.325]], "relaxed_in": "r²SCAN+rVV10"}, "bulk_crystal": {"cell": {"a": 3.708, "c": 33.216}, "sites": [["Pt", "6c", 0, 0, 0.0804], ["Se", "6c", 0, 0, 0.2132], ["Se", "6c", 0, 0, 0.3745]], "relaxed_in": "r²SCAN+rVV10", "starting_structure": "a calculated one from the Open Quantum Materials Database"}}, "values": {"exfoliation_energy_meV_per_Å2": 21.1, "exfoliation_energy_meV_per_atom": 84, "exfoliation_energy_from_a_better_stacking_meV_per_Å2": 22.2, "layer_band_gap_eV": 1.57, "layer_gap_is_direct": false, "layer_least_direct_gap_eV": 1.8, "layer_valence_top_at": "a point near k = (0.06, 0.03)", "layer_conduction_bottom_at": "a point 0.5 of the way from Γ to M", "layer_band_gap_hse06_eV": 1.93, "layer_band_gap_with_spin_orbit_eV": 1.39, "layer_ionisation_energy_eV": 5.96, "layer_electron_affinity_eV": 4.39, "layer_magnetic_order": "none", "layer_thickness_between_outermost_nuclei_Å": 2.65, "layer_strain_when_freed_percent": -0.6, "layer_spacing_in_the_crystal_Å": 5.54, "shortest_contact_between_layers_Å": 3.47}, "ground_state": {"method": "r²SCAN+rVV10", "program": "dft", "energy_above_hull_meV_per_atom": 5, "magnetic_order": "none"}, "notes_on_the_results": {"notes": ["By an estimate from runs of rigid layers, the crystal would gain 1.1 meV/Å² by sliding its layers to another stacking.", "Where the edges lie is less sure than the gap, since other valleys may come close.", "In HSE06, by the DFT code, at the same positions and without spin–orbit coupling, the layer's gap is 1.93 eV, indirect by 0.34 eV. The crystal's gap in HSE06 is 0.43 eV.", "In the DFT code's r²SCAN+rVV10, the layer's gap is 1.39 eV with spin–orbit coupling and 1.57 eV without.", "The remaining notes are on the crystal's structure and ground state.", "The crystal lies 5 meV per atom above another structure of this formula, a measured one (COD 1539198) in space group P-3m1.", "In r²SCAN+rVV10, a gap as narrow as this crystal's is often half the real one, or less."]}, "run_times": {"this_property": ["r²SCAN+rVV10 single point, 11 runs: from 5 s to 23 s (both of those: 6 atoms, 324 k-points) on 4 vCPUs, summing to 2.2 min.", "r²SCAN+rVV10 single point, 2 runs (6 atoms, 324 k-points): 9 s each on 16 vCPUs (AMD EPYC).", "r²SCAN+rVV10 relaxation in a fixed cell, 3 runs (3 atoms, 81 k-points, cell with vacuum): from 5 s to 11 s (both of those: 4 steps) on 4 vCPUs, summing to 22 s.", "r²SCAN+rVV10 single point with band energies, 12 runs (3 atoms, 36 k-points, cell with vacuum): from 5 s (bands at 39 k-points) to 8 s (bands at 48 k-points) on 4 vCPUs (AMD EPYC), summing to 72 s.", "HSE06 single point with band energies, 2 runs: 12 s (3 atoms, 72 k-points, bands at 7 k-points, cell with vacuum) and 16 s (6 atoms, 121 k-points, bands at 3 k-points) on 16 vCPUs (AMD EPYC).", "HSE06 single point (6 atoms, 121 k-points): 25 s on 16 vCPUs (AMD EPYC).", "r²SCAN+rVV10+SOC single point with band energies (3 atoms, 36 k-points, bands at 15 k-points, cell with vacuum): 14 s on 4 vCPUs (AMD EPYC).", "r²SCAN+rVV10+SOC single point with band energies (3 atoms, 36 k-points, with a search for the band edges over many further k-points, cell with vacuum): 6 s on 16 vCPUs (AMD EPYC).", "Together these used 36 vCPU-minutes."]}}